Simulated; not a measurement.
{"series": "added O, on Ge(100)-(2×1), with one Cl on each dimer atom", "what_changes": "the coverage", "about": "These values are gathered from the members' own records, and the series may have further members that aren't given here. A pair of members is compared in the methods that have both. The methods disagree on it if two put it in opposite orders, each by more than any stated margin, and it's otherwise too close to tell if one is within that margin. Signs are counted likewise. A percentage is null where the mean size is within the margin. Agreement between methods doesn't show that they're right.", "quantities": [{"quantity": "the mean energy of 1/2 O₂(g) → O(surface), in eV", "methods_and_checks": ["r²SCAN+rVV10, on the lowest structures that a search on learned potentials and DFT's relaxations found. A mean or a change counts from the starting surface. RPBE, rev-vdW-DF2 and HSE06 are single points on the r²SCAN+rVV10 structures and lattice, and of those only rev-vdW-DF2 has dispersion. The cell keeps the untreated lattice, so a modified layer can be strained. Energies have no zero-point, thermal or spin–orbit terms, and none is a barrier. Against measurements, r²SCAN+rVV10 overbound atoms on metals by a mean 12% of their bonds (28% for halogens), where RPBE erred by 5%, and its shifts of levels were off by 38%. Both missed our marks. No binding energy was checked on a semiconductor."], "members": [{"member": "0.8 per nm², or 1/8 for each (1×1) cell of the unreconstructed face", "note": "Back bonds broken in the cell: 1. Added atoms that lie beneath a neighbour: 0.", "r²SCAN+rVV10": -2.63, "RPBE": -1.85, "rev-vdW-DF2": -2.39, "HSE06": -2.33}, {"member": "1.6 per nm², or 1/4 for each (1×1) cell of the unreconstructed face", "note": "Back bonds broken in the cell: 2. Added atoms that lie beneath a neighbour: 0.", "r²SCAN+rVV10": -2.61, "RPBE": -1.86, "rev-vdW-DF2": -2.38, "HSE06": -2.32}, {"member": "3.1 per nm², or 1/2 for each (1×1) cell of the unreconstructed face", "note": "Back bonds broken in the cell: 4. Added atoms that lie beneath a neighbour: 0.", "r²SCAN+rVV10": -2.48, "RPBE": -1.8, "rev-vdW-DF2": -2.29, "HSE06": -2.21}, {"member": "6.3 per nm², or 1 for each (1×1) cell of the unreconstructed face", "note": "Back bonds broken in the cell: 10. Added atoms that lie beneath a neighbour: 6. Atoms other than H, N, O, S and halogens that lie over 1.2 Å from the starting places that they best match: 1 Ge (up to 2.0 Å; 1 lifted by over 1.5 Å, and at most 1.9). New bonds among the surface's own atoms: 1 Ge–Ge.", "r²SCAN+rVV10": -2.52, "RPBE": -1.94, "rev-vdW-DF2": -2.39, "HSE06": -2.28}, {"member": "12.5 per nm², or 2 for each (1×1) cell of the unreconstructed face", "note": "Back bonds broken in the cell: 18. Added atoms that lie beneath a neighbour: 8. Atoms other than H, N, O, S and halogens that lie over 1.2 Å from the starting places that they best match: 8 Ge (up to 2.8 Å; 2 lifted by over 1.5 Å, and at most 1.6). With so many moved, another matching of the atoms could give far fewer broken and new bonds. New bonds among the surface's own atoms: 2 Ge–Ge.", "r²SCAN+rVV10": -2.56, "RPBE": -2.06, "rev-vdW-DF2": -2.39, "HSE06": -2.39}, {"member": "18.8 per nm², or 3 for each (1×1) cell of the unreconstructed face", "note": "Back bonds broken in the cell: 27. Added atoms that lie beneath a neighbour: 15. Atoms other than H, N, O, S and halogens that lie over 1.2 Å from the starting places that they best match: 9 Ge (up to 4.0 Å; 7 lifted by over 1.5 Å, and at most 3.9). With so many moved, another matching of the atoms could give far fewer broken and new bonds. New bonds among the surface's own atoms: 2 Ge–Ge.", "r²SCAN+rVV10": -2.56, "RPBE": -2.04, "rev-vdW-DF2": -2.39, "HSE06": -2.37}], "agreement": {"margin": 0.03, "all methods": {"on_each_member's_sign": {"agree": 6, "disagree": 0}, "on_each_pair's_order": {"agree": 5, "disagree": 6, "too_close_to_tell": 4}}, "RPBE against r²SCAN+rVV10": {"on_each_member's_sign": {"agree": 6, "disagree": 0}, "on_each_pair's_order": {"agree": 7, "disagree": 6, "too_close_to_tell": 2}, "mean_difference": 0.635, "mean_absolute_difference_as_percent_of_the_mean_size": 24.8, "mean_absolute_difference_in_changes_between_members_as_percent_of_their_mean_size": 214.7}, "rev-vdW-DF2 against r²SCAN+rVV10": {"on_each_member's_sign": {"agree": 6, "disagree": 0}, "on_each_pair's_order": {"agree": 5, "disagree": 0, "too_close_to_tell": 10}, "mean_difference": 0.188, "mean_absolute_difference_as_percent_of_the_mean_size": 7.4, "mean_absolute_difference_in_changes_between_members_as_percent_of_their_mean_size": 73.5}, "HSE06 against r²SCAN+rVV10": {"on_each_member's_sign": {"agree": 6, "disagree": 0}, "on_each_pair's_order": {"agree": 9, "disagree": 4, "too_close_to_tell": 2}, "mean_difference": 0.243, "mean_absolute_difference_as_percent_of_the_mean_size": 9.5, "mean_absolute_difference_in_changes_between_members_as_percent_of_their_mean_size": 96.1}}}, {"quantity": "the rise of the vacuum level over the slab's inside, in eV", "methods_and_checks": ["r²SCAN+rVV10, on the lowest structures that a search on learned potentials and DFT's relaxations found. A mean or a change counts from the starting surface. RPBE, rev-vdW-DF2 and HSE06 are single points on the r²SCAN+rVV10 structures and lattice, and of those only rev-vdW-DF2 has dispersion. The cell keeps the untreated lattice, so a modified layer can be strained. Energies have no zero-point, thermal or spin–orbit terms, and none is a barrier. Against measurements, r²SCAN+rVV10 overbound atoms on metals by a mean 12% of their bonds (28% for halogens), where RPBE erred by 5%, and its shifts of levels were off by 38%. Both missed our marks. No binding energy was checked on a semiconductor. A rebuilt layer's shift of levels depends on the structure that its search ended in, which all the methods share. In 76 such layers a second search moved it by a mean 22% (0.24 eV) in r²SCAN+rVV10, and by up to 2 eV, with a change of sign. It moved 78 plain overlayers' shifts by a mean 4%, and seven of those by 0.05 to 0.5 eV."], "members": [{"member": "0.8 per nm², or 1/8 for each (1×1) cell of the unreconstructed face", "r²SCAN+rVV10": 0.06, "RPBE": 0.05, "rev-vdW-DF2": 0.06, "HSE06": 0.06}, {"member": "1.6 per nm², or 1/4 for each (1×1) cell of the unreconstructed face", "r²SCAN+rVV10": 0.12, "RPBE": 0.1, "rev-vdW-DF2": 0.12, "HSE06": 0.13}, {"member": "3.1 per nm², or 1/2 for each (1×1) cell of the unreconstructed face", "r²SCAN+rVV10": 0.1, "RPBE": 0.09, "rev-vdW-DF2": 0.11, "HSE06": 0.1}, {"member": "6.3 per nm², or 1 for each (1×1) cell of the unreconstructed face", "r²SCAN+rVV10": 0.0, "RPBE": -0.03, "rev-vdW-DF2": 0.0, "HSE06": -0.01}, {"member": "12.5 per nm², or 2 for each (1×1) cell of the unreconstructed face", "r²SCAN+rVV10": -0.14, "RPBE": -0.14, "rev-vdW-DF2": -0.12, "HSE06": -0.16}, {"member": "18.8 per nm², or 3 for each (1×1) cell of the unreconstructed face", "r²SCAN+rVV10": -0.19, "RPBE": -0.2, "rev-vdW-DF2": -0.16, "HSE06": -0.21}], "agreement": {"margin": 0.03, "all methods": {"on_each_member's_sign": {"agree": 5, "disagree": 0, "too_close_to_tell": 1}, "on_each_pair's_order": {"agree": 14, "disagree": 0, "too_close_to_tell": 1}}, "RPBE against r²SCAN+rVV10": {"on_each_member's_sign": {"agree": 5, "disagree": 0, "too_close_to_tell": 1}, "on_each_pair's_order": {"agree": 14, "disagree": 0, "too_close_to_tell": 1}, "mean_difference": -0.0133, "mean_absolute_difference_as_percent_of_the_mean_size": 13.1, "mean_absolute_difference_in_changes_between_members_as_percent_of_their_mean_size": 7.7}, "rev-vdW-DF2 against r²SCAN+rVV10": {"on_each_member's_sign": {"agree": 5, "disagree": 0, "too_close_to_tell": 1}, "on_each_pair's_order": {"agree": 14, "disagree": 0, "too_close_to_tell": 1}, "mean_difference": 0.01, "mean_absolute_difference_as_percent_of_the_mean_size": 9.8, "mean_absolute_difference_in_changes_between_members_as_percent_of_their_mean_size": 9.4}, "HSE06 against r²SCAN+rVV10": {"on_each_member's_sign": {"agree": 5, "disagree": 0, "too_close_to_tell": 1}, "on_each_pair's_order": {"agree": 14, "disagree": 0, "too_close_to_tell": 1}, "mean_difference": -0.00667, "mean_absolute_difference_as_percent_of_the_mean_size": 9.8, "mean_absolute_difference_in_changes_between_members_as_percent_of_their_mean_size": 9.4}}}, {"quantity": "the energy to take off GeCl(g), in eV", "methods_and_checks": ["r²SCAN+rVV10. Each value is one local removal from the lowest structure that a search found, with ligands from within 5 Å. What stays behind was only relaxed, so a value is an upper bound, and can jump by several eV between members with the atom that was within reach and how well its hole heals. All the methods share those structures, so their agreement doesn't make such a jump a trend in etching. None has been checked against a measurement. RPBE, rev-vdW-DF2 and HSE06 are single points on the r²SCAN+rVV10 structures and lattice, and of those only rev-vdW-DF2 has dispersion. The cell keeps the untreated lattice, so a modified layer can be strained. Energies have no zero-point, thermal or spin–orbit terms, and none is a barrier."], "members": [{"member": "0.8 per nm², or 1/8 for each (1×1) cell of the unreconstructed face", "note": "Bonds cut: 2 Ge–Ge and 1 Ge–O. It had 1 of its 1 ligand already.", "r²SCAN+rVV10": 4.5, "RPBE": 2.91, "rev-vdW-DF2": 3.79, "HSE06": 4.02}, {"member": "1.6 per nm², or 1/4 for each (1×1) cell of the unreconstructed face", "note": "Bonds cut: 2 Ge–Ge and 1 Ge–O. It had 1 of its 1 ligand already.", "r²SCAN+rVV10": 4.48, "RPBE": 2.84, "rev-vdW-DF2": 3.73, "HSE06": 4.0}, {"member": "3.1 per nm², or 1/2 for each (1×1) cell of the unreconstructed face", "note": "Bonds cut: 2 Ge–Ge and 1 Ge–O. It had 1 of its 1 ligand already.", "r²SCAN+rVV10": 4.27, "RPBE": 2.57, "rev-vdW-DF2": 3.55, "HSE06": 3.76}, {"member": "6.3 per nm², or 1 for each (1×1) cell of the unreconstructed face", "note": "Bonds cut: 1 Ge–Ge and 2 Ge–O. It had 1 of its 1 ligand already.", "r²SCAN+rVV10": 3.54, "RPBE": 2.34, "rev-vdW-DF2": 3.24, "HSE06": 3.04}, {"member": "12.5 per nm², or 2 for each (1×1) cell of the unreconstructed face", "note": "Bonds cut: 1 Ge–Ge and 2 Ge–O. It had 1 of its 1 ligand already. Its own record lists a doubt.", "r²SCAN+rVV10": 4.09, "RPBE": 2.79, "rev-vdW-DF2": 3.38, "HSE06": 3.89}, {"member": "18.8 per nm², or 3 for each (1×1) cell of the unreconstructed face", "note": "Bonds cut: 1 Ge–Ge and 2 Ge–O. It had 1 of its 1 ligand already.", "r²SCAN+rVV10": 3.47, "RPBE": 2.3, "rev-vdW-DF2": 3.06, "HSE06": 3.03}], "agreement": {"margin": 0.03, "all methods": {"on_each_member's_sign": {"agree": 6, "disagree": 0}, "on_each_pair's_order": {"agree": 12, "disagree": 1, "too_close_to_tell": 2}}, "RPBE against r²SCAN+rVV10": {"on_each_member's_sign": {"agree": 6, "disagree": 0}, "on_each_pair's_order": {"agree": 13, "disagree": 1, "too_close_to_tell": 1}, "mean_difference": -1.43, "mean_absolute_difference_as_percent_of_the_mean_size": 35.3, "mean_absolute_difference_in_changes_between_members_as_percent_of_their_mean_size": 52.3}, "rev-vdW-DF2 against r²SCAN+rVV10": {"on_each_member's_sign": {"agree": 6, "disagree": 0}, "on_each_pair's_order": {"agree": 14, "disagree": 0, "too_close_to_tell": 1}, "mean_difference": -0.6, "mean_absolute_difference_as_percent_of_the_mean_size": 14.8, "mean_absolute_difference_in_changes_between_members_as_percent_of_their_mean_size": 39.0}, "HSE06 against r²SCAN+rVV10": {"on_each_member's_sign": {"agree": 6, "disagree": 0}, "on_each_pair's_order": {"agree": 12, "disagree": 1, "too_close_to_tell": 2}, "mean_difference": -0.435, "mean_absolute_difference_as_percent_of_the_mean_size": 10.7, "mean_absolute_difference_in_changes_between_members_as_percent_of_their_mean_size": 21.2}}}, {"quantity": "the energy to take off GeO(g), in eV", "methods_and_checks": ["r²SCAN+rVV10. Each value is one local removal from the lowest structure that a search found, with ligands from within 5 Å. What stays behind was only relaxed, so a value is an upper bound, and can jump by several eV between members with the atom that was within reach and how well its hole heals. All the methods share those structures, so their agreement doesn't make such a jump a trend in etching. None has been checked against a measurement. RPBE, rev-vdW-DF2 and HSE06 are single points on the r²SCAN+rVV10 structures and lattice, and of those only rev-vdW-DF2 has dispersion. The cell keeps the untreated lattice, so a modified layer can be strained. Energies have no zero-point, thermal or spin–orbit terms, and none is a barrier."], "members": [{"member": "0.8 per nm², or 1/8 for each (1×1) cell of the unreconstructed face", "note": "Bonds cut: 2 Ge–Ge, 1 Ge–Cl and 1 Ge–O. It had 1 of its 1 ligand already. With the rest in its lowest known form it would be 3.55 eV in r²SCAN+rVV10.", "r²SCAN+rVV10": 3.87, "RPBE": 2.31, "rev-vdW-DF2": 2.79, "HSE06": 3.61}, {"member": "1.6 per nm², or 1/4 for each (1×1) cell of the unreconstructed face", "note": "Bonds cut: 2 Ge–Ge, 1 Ge–Cl and 1 Ge–O. It had 1 of its 1 ligand already.", "r²SCAN+rVV10": 3.84, "RPBE": 2.26, "rev-vdW-DF2": 2.74, "HSE06": 3.58}, {"member": "3.1 per nm², or 1/2 for each (1×1) cell of the unreconstructed face", "note": "Bonds cut: 1 Ge–Ge, 1 Ge–Cl and 2 Ge–O. It had 1 of its 1 ligand already.", "r²SCAN+rVV10": 3.42, "RPBE": 1.91, "rev-vdW-DF2": 2.55, "HSE06": 3.1}, {"member": "6.3 per nm², or 1 for each (1×1) cell of the unreconstructed face", "note": "Bonds cut: 1 Ge–Cl and 2 Ge–O. It had 1 of its 1 ligand already.", "r²SCAN+rVV10": 2.39, "RPBE": 1.25, "rev-vdW-DF2": 2.13, "HSE06": 1.97}, {"member": "12.5 per nm², or 2 for each (1×1) cell of the unreconstructed face", "note": "Bonds cut: 1 Ge–Ge, 1 Ge–Cl and 2 Ge–O. It had 1 of its 1 ligand already.", "r²SCAN+rVV10": 3.66, "RPBE": 2.34, "rev-vdW-DF2": 2.83, "HSE06": 3.45}, {"member": "18.8 per nm², or 3 for each (1×1) cell of the unreconstructed face", "note": "Bonds cut: 1 Ge–Cl and 3 Ge–O. It had 1 of its 1 ligand already.", "r²SCAN+rVV10": 2.52, "RPBE": 1.42, "rev-vdW-DF2": 2.12, "HSE06": 2.19}], "agreement": {"margin": 0.03, "all methods": {"on_each_member's_sign": {"agree": 6, "disagree": 0}, "on_each_pair's_order": {"agree": 11, "disagree": 2, "too_close_to_tell": 2}}, "RPBE against r²SCAN+rVV10": {"on_each_member's_sign": {"agree": 6, "disagree": 0}, "on_each_pair's_order": {"agree": 12, "disagree": 1, "too_close_to_tell": 2}, "mean_difference": -1.37, "mean_absolute_difference_as_percent_of_the_mean_size": 41.7, "mean_absolute_difference_in_changes_between_members_as_percent_of_their_mean_size": 33.2}, "rev-vdW-DF2 against r²SCAN+rVV10": {"on_each_member's_sign": {"agree": 6, "disagree": 0}, "on_each_pair's_order": {"agree": 11, "disagree": 2, "too_close_to_tell": 2}, "mean_difference": -0.757, "mean_absolute_difference_as_percent_of_the_mean_size": 23.0, "mean_absolute_difference_in_changes_between_members_as_percent_of_their_mean_size": 54.1}, "HSE06 against r²SCAN+rVV10": {"on_each_member's_sign": {"agree": 6, "disagree": 0}, "on_each_pair's_order": {"agree": 14, "disagree": 0, "too_close_to_tell": 1}, "mean_difference": -0.3, "mean_absolute_difference_as_percent_of_the_mean_size": 9.1, "mean_absolute_difference_in_changes_between_members_as_percent_of_their_mean_size": 11.4}}}]}